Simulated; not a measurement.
{"formula": "CaAgZnF6", "space_group": "P4_2nm", "property": "magnetic ordering temperature, exchange couplings and magnons", "method": {"name": "r²SCAN fit to collinear orders' energies, with a classical Monte Carlo", "program": "The DFT code and UppASD 6.0.2", "known_error": "Our tests had too few crystals with such spins to give its error."}, "notes": ["These values belong to the calculated collinear order, which may well not be the real one, and another order would have others.", "The couplings are from the energies of collinear orders, with the relaxed crystal held. 12 runs were made, in cells of up to 36 atoms. The k-meshes have 36 to 72 points.", "The model leaves out anisotropy, which can hold a collinear order against a small gain.", "The Curie–Weiss temperature is much rougher than an ordering temperature, and can have the wrong sign where couplings compete.", "A coupling's neighbours are the number of such pairs that an atom of its first site has, on average.", "With the same couplings, quantum spins S would have mean-field and Curie–Weiss temperatures (S + 1)/S times as large as these classical ones.", "The remaining notes are on the crystal's structure and ground state.", "r²SCAN can choose the wrong magnetic order, or give one to a crystal that really has none."], "caution": "The crystal's structure or ground state is in some doubt; see the notes after the results.", "values": {"neel_temperature_K": 2.4, "mean_field_temperature_K": 24, "curie_weiss_temperature_K": -28, "model_keeps_the_order": false, "magnon_bandwidth_meV": null, "mean_spins_with_what_they_induce_μB": {"Ag": 1.0}, "chief_couplings": [{"pair": "Ag–Ag", "distance_Å": 4.91, "neighbours": 4, "spins": "half opposed", "J_meV": -0.34}, {"pair": "Ag–Ag", "distance_Å": 6.24, "neighbours": 4, "spins": "half opposed", "J_meV": 0.06}, {"pair": "Ag–Ag", "distance_Å": 6.24, "neighbours": 4, "spins": "half opposed", "J_meV": 0.02}, {"pair": "Ag–Ag", "distance_Å": 6.94, "neighbours": 2, "spins": "opposed", "J_meV": -3.13}]}, "structure": {"cell": {"a": 4.909, "c": 10.37}, "sites": [["Ag", "2a", 0, 0, 0], ["Ca", "2a", 0, 0, 0.3291], ["Zn", "2a", 0, 0, 0.6667], ["F", "4c", 0.1862, 0.1862, 0.8161], ["F", "4c", 0.1974, 0.1974, 0.5089], ["F", "4c", 0.2163, 0.2163, 0.166]], "relaxed_in": "r²SCAN", "starting_structure": "a calculated one from the Alexandria database"}, "ground_state": {"method": "r²SCAN", "program": "dft", "energy_above_hull_meV_per_atom": 75, "magnetic_order": "antiferromagnetic"}, "notes_on_the_results": {"notes": ["They are fitted to E = −Σ J e·e over pairs of unit vectors, so a positive J favours parallel spins. There are 4 couplings, out to 6.9 Å, which take in those of longer bonds. The fit has no separate term for one bond within that reach, at 6.94 Å, so its coupling is either missing or taken in by others. The fit misses the energies by 0.00 meV per spin, where those energies span 7.1 meV per spin. Divalent silver is like divalent copper, for which KCuF₃ came out over four times too warm, and it has hardly been tested here.", "All of one atom's couplings add up to: Ag +6.25 meV. In such a sum each counts as positive where it favours this order. In the model, parallel spins lie 6.8 meV per spin above this order, with the structure held.", "Cooling periodic samples in UppASD finds nothing that counts as another order, but minimising the model's energy in our own scripts finds a coplanar state, such as a spiral, 0.02 meV per spin below this order. That gain is 0.6% of that state's energy. In that state the Ag–Ag pairs at 4.91 Å that are parallel in this order have a mean cosine of −0.11, and the Ag–Ag pairs at 4.91 Å that are opposed in this order have a mean cosine of 0.00.", "In a classical Monte Carlo (UppASD) a sample that wasn't shaped for the lower state orders at 2.4 K, against 24 K in mean field. That state isn't the collinear order that was calculated, but is nearly level with it and has no net moment either, so those temperatures are taken for the crystal's. In one direction its order has next to no stiffness, since its layers or chains are hardly coupled or since couplings cancel, and a lone layer or chain of such spins never quite orders. So the Monte Carlo's figure is only an estimate: the temperature at which the order spreads across the finite sample that was simulated, or across one of its layers. Whether and where the real crystal orders would depend on its anisotropy and on quantum fluctuations, which are left out.", "The remaining notes are on the crystal's structure and ground state.", "Without a U, the gap in r²SCAN of a compound with moments on an open d shell can be several times too narrow."]}, "run_times": {"this_property": ["r²SCAN single point, 10 runs (36 atoms, spin-polarised): from 14 s (36 k-points) to 36 s (40 k-points) on 16 vCPUs (AMD EPYC), summing to 3.5 min.", "r²SCAN single point, 2 runs (18 atoms, 72 k-points, spin-polarised): 25 to 32 s each on 4 vCPUs (AMD EPYC).", "UppASD, classical Heisenberg Monte Carlo temperature scan with the model's ground state, 2 runs (4 spins and 28 couplings per cell, supercells of some thousands of spins): 1.8 to 8.2 min each on 16 vCPUs (AMD EPYC).", "Together these used 3.6 vCPU-hours."]}}